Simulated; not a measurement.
{"formula": "HfZrTiNi3PdAs4", "space_group": "Pm", "property": "band gap", "method": {"name": "HSE06, without phonons or spin–orbit coupling, but for the values that name the coupling", "program": "dft", "known_error": "In our tests HSE06 closed several narrow gaps, of up to 0.3 eV, and an optical one of 0.75 eV. A zero can also be false where the real crystal has a lower symmetry."}, "structure": {"cell": {"a": 6.394, "b": 3.782, "c": 7.291, "beta": 90.4}, "sites": [["Hf", "1a", 0, 0, 0], ["Zr", "1b", 0.0674, 0.5, 0.3845], ["Ti", "1b", 0.555, 0.5, 0.5058], ["Ni", "1a", 0.3765, 0, 0.2559], ["Ni", "1a", 0.9144, 0, 0.6367], ["Ni", "1b", 0.1605, 0.5, 0.7535], ["Pd", "1b", 0.6771, 0.5, 0.1177], ["As", "1a", 0.2943, 0, 0.5904], ["As", "1a", 0.7632, 0, 0.3341], ["As", "1b", 0.292, 0.5, 0.0623], ["As", "1b", 0.7735, 0.5, 0.7899]], "relaxed_in": "r²SCAN", "starting_structure": "a calculated one from the Open Quantum Materials Database"}, "values": {"band_gap_eV": 0.0, "band_gap_with_spin_orbit_eV": 0.0}, "ground_state": {"method": "r²SCAN", "program": "dft", "energy_above_hull_meV_per_atom": 21, "band_gap_eV": 0.0, "band_gap_with_spin_orbit_eV": 0.0, "magnetic_order": "none"}, "notes_on_the_results": {"notes": ["The valence and conduction bands overlap, by at least 0.27 eV.", "When HSE06 is made self-consistent with spin–orbit coupling, any gap is still under 0.05 eV."]}, "run_times": {"this_property": ["HSE06 single point with band energies (11 atoms, 105 k-points, bands at 14 k-points): 51 s on 16 vCPUs (AMD EPYC).", "HSE06+SOC single point with band energies (11 atoms, 105 k-points, bands at 3 k-points): 4.3 min on 32 vCPUs (AMD EPYC).", "Together these used 2.5 vCPU-hours."]}}